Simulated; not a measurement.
{"formula": "BiIn3Te2", "space_group": "I4/mmm", "property": "surface energy and work function", "of": {"face": "(1 1 0)", "termination": "BiIn3Te2, with BiIn3Te2 at 3.11 Å beneath it as cut"}, "method": {"name": "r²SCAN+rVV10 on a slab", "program": "dft", "known_error": "In our r²SCAN tests, work functions were 0.2 eV too low on average and up to 0.7 (37 faces of 16 crystals), and five elements' mean surface energies within 21% of measurement; compounds' are untested."}, "notes": ["The surface stress is rough: in our test on one face of a metal, it went from 0.8 to 1.9 N/m with the mesh and the thickness.", "The cut breaks 7.0 In–Te (3.11 Å) and 3.5 Bi–In (3.11 Å) bonds per nm², for the two new faces together.", "The slab is bare and stoichiometric. A learned potential (PET-OMat) chose its cut and starting positions, from which r²SCAN+rVV10 relaxed it. A reconstruction may have been missed, and no other thickness was tried.", "The values leave out spin–orbit coupling."], "caution": "Some of these results are doubtful; see the notes after them.", "values": {"surface_energy_J_per_m2": 0.4, "work_function_eV": 4.35, "tensile_surface_stress_averaged_over_directions_N_per_m": 0.8, "outer_atoms_move_out_from_slab_middle_A": {"In": -0.14, "Te": 0.1, "Bi": 0.09}}, "structure": {"cell": {"a": 4.398, "c": 18.487}, "sites": [["Bi", "2a", 0, 0, 0], ["In", "2b", 0, 0, 0.5], ["In", "4e", 0, 0, 0.1661], ["Te", "4e", 0, 0, 0.3294]], "relaxed_in": "r²SCAN+rVV10", "starting_structure": "a calculated one from the Alexandria database", "slab": {"atoms": 30, "thickness_A": 15.5, "surface_cell": {"a": 6.22, "b": 9.75, "gamma": 108.6}}}, "ground_state": {"method": "r²SCAN+rVV10", "program": "dft", "energy_above_hull_meV_per_atom": 30, "magnetic_order": "none"}, "notes_on_the_results": {"notes": ["The atoms of so soft a crystal can stay where the learned potential left them, with forces under the limit, so the outer atoms' moves are unsure."]}, "run_times": {"this_property": ["The learned potential PET-OMat, first guess at the structure, which DFT may not use (6 atoms): 8 s on 4 vCPUs (Intel Xeon).", "The learned potential PET-OMat, screening and relaxations of candidate slabs, 3 runs (at most 112 atoms): from 36 s (1 face) to 5.2 min (13 faces) on 16 vCPUs (AMD EPYC), summing to 6.8 min.", "r²SCAN+rVV10 relaxation in a fixed cell (12 atoms, 81 k-points, cell with vacuum, 4 steps): 6 s on 16 vCPUs (AMD EPYC).", "r²SCAN+rVV10 single point, 3 runs: from 25 s (12 atoms, 169 k-points, cell with vacuum) to 1.9 min (6 atoms, 1,701 k-points) on 4 vCPUs (Intel Xeon), summing to 2.9 min.", "r²SCAN+rVV10 relaxation in a fixed cell, 4 runs (cell with vacuum): from 41 s (30 atoms, 36 k-points, 4 steps) to 6.0 min (48 atoms, 20 k-points, 7 steps) on 16 vCPUs (Intel Xeon), summing to 11 min.", "r²SCAN+rVV10 single point, 6 runs: from 36 s (6 atoms, 1,248 k-points) to 3.5 min (48 atoms, 42 k-points, cell with vacuum) on 16 vCPUs (Intel Xeon), summing to 13 min.", "Together these used 8.5 vCPU-hours.", "These runs were for 5 cuts of its faces together."]}}